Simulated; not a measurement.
{"formula": "MgCd7Te8", "space_group": "F-43m", "property": "point defect", "of": {"defect": "interstitial Te"}, "method": {"name": "HSE06 supercell at one k-point, with the atoms held where r²SCAN+rVV10 left them after a search in PBEsol, and corrected for its size", "program": "VASP 6.6.1, with our DFT code for the band gap and the permittivities, and pydefect 0.10.1 for the correction", "known_error": "This sort of defect wasn't checked systematically, but donors' levels deeper than 0.1 eV were 0.3 eV from measured ones on average, and anion vacancies' 0.5 eV."}, "notes": ["Charges from +2 to −2 were calculated, in a supercell of 64 atoms whose images lie 13.0 Å apart. There, at one mean-value k-point, away from Γ, VASP relaxed 16 defect structures with PBEsol, and then, with r²SCAN+rVV10, the best at each charge that the defect held. A relaxation stops, often at its first step in the second functional, once it is predicted to gain under 4 meV more in the first or 8 meV in the second, and that gain is counted. One that runs out of steps may have up to 50 meV left. The size correction (after Kumagai and Oba) uses a static permittivity of 9.9.", "Each charge's spin was chosen in PBEsol, at a k-point that splits degenerate levels, so a higher one may be the true one. Only its likeliest places were calculated, so a lower one may have been missed. Only the nearest neighbours are listed, so longer bonds may be left out.", "The remaining notes are on the crystal's structure and ground state.", "The gap in r²SCAN+rVV10 is typically 20 to 30% too narrow, by our tests.", "With spin–orbit coupling a gap in r²SCAN+rVV10 is usually too narrow, so it needn't be nearer the real one than the gap without."], "caution": "Some of these results are doubtful; see the notes after them.", "structure": {"cell": {"a": 13.013}, "sites": [["Mg", "4a", 0, 0, 0], ["Cd", "4b", 0.5, 0.5, 0.5], ["Cd", "24g", 0.0007, 0.25, 0.25], ["Te", "16e", 0.1236, 0.1236, 0.1236], ["Te", "16e", 0.625, 0.625, 0.625]], "relaxed_in": "r²SCAN+rVV10", "starting_structure": "an ordered model of a disordered alloy, made by putting other elements into a structure from the Materials Project or the Crystallography Open Database and relaxing it with the learned potential PET-OMat"}, "values": {"host_band_gap_eV": 1.76, "stable_charges": [2, 1, 0], "transition_levels": [{"charges": "+2/+1", "above_valence_band_eV": 0.22, "below_conduction_band_eV": 1.54}, {"charges": "+1/0", "above_valence_band_eV": 0.38, "below_conduction_band_eV": 1.38}]}, "ground_state": {"method": "r²SCAN+rVV10", "program": "our DFT code", "energy_above_hull_meV_per_atom": 1, "magnetic_order": "none"}, "notes_on_the_results": {"notes": ["VASP then ran HSE06 on three of the defect's structures and on the perfect cell, with the atoms held. Those are the states that were stable in r²SCAN or might become so, and the hybrid hasn't tested any other charge. The valence-band top is the perfect cell's highest level, moved by r²SCAN's step from its k-point to the true top, and the gap of 1.8 eV is HSE06's by our DFT code. These values leave out spin–orbit coupling, which narrows the ground state's gap by 0.26 eV.", "As the Fermi level rises through the gap, the defect's charge goes from +2 to +1, then 0. (+2/+1) lies 0.22 eV above the valence-band top and 1.54 eV below the conduction-band bottom. (+1/0) lies 0.38 eV above the valence-band top and 1.38 eV below the conduction-band bottom. No negative state was found to be stable in the gap.", "Counting from the valence-band top, the study from r²SCAN+rVV10's energies, in the same gap, has (+2/+1) at 0.19 eV; (+1/0) at 0.39 eV.", "At a charge of 0, it has 1 Mg at 2.64 Å, 1 Te at 2.81 Å and 2 Cd at 3.14 to 3.22 Å, and one Te atom has moved 1.4 Å away from it. At a charge of +1, with one unpaired electron and 71% of the atoms' spin on two Te, it has 1 Mg at 2.73 Å, 1 Te at 2.75 Å and 2 Cd at 3.19 to 3.33 Å, and one Te atom has moved 1.4 Å away from it. At a charge of +2, it has 3 Te at 2.91 Å and 3 Cd at 3.10 Å.", "That near the valence-band top, and at so high a charge, (+2/+1) may not lie in the gap at all, given the error of the correction for the cell's size.", "The charge +1 is stable by only 0.08 eV, which is within this method's error, so it may not be stable at all.", "The remaining notes are on the crystal's structure and ground state.", "The ground state's band edges weren't searched for again with spin–orbit coupling, so its gap with that may be too wide."]}, "run_times": {"this_property": ["Our DFT code, r²SCAN single point, 2 runs (16 atoms): 9 s (16 k-points) and 15 s (4×4×4 k-mesh) on 4 vCPUs (AMD EPYC).", "Our DFT code, r²SCAN single point with band energies, 3 runs (16 atoms): from 10 s (16 k-points, bands at 2 k-points) to 31 s (16 k-points, bands at 22 k-points) on 4 vCPUs, summing to 62 s.", "Our DFT code, HSE06 single point (16 atoms, 3×3×3 k-mesh): 90 s on 16 vCPUs (AMD EPYC).", "Our DFT code, r²SCAN DFPT Γ-point phonons, permittivity and Born charges with their ground state (16 atoms, 4×4×4 k-mesh, 4×4×4 k-mesh for the density and further k-points of its own for the field's response): 2.1 min on 16 vCPUs (AMD EPYC).", "pydefect, finite-size charge corrections, 17 runs: 2 to 3 s each on 4 vCPUs, summing to 38 s.", "Its runs, timed or not, include those on the perfect crystal, and the semilocal search for the defect's structures."]}}